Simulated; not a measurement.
{"formula": "C10H12CdCl2CuN4O7", "space_group": "P-1", "property": "relaxed structure and formation energy", "method": {"name": "r²SCAN+rVV10", "program": "dft", "known_error": "On molecular and organic crystals with hydrogen in our tests, none with a Hubbard U, it put 14 formation energies 0.1 eV per atom below their measured enthalpies, and made volumes 5% too small, on average. Its competing phases and elements may have used any of our builds. Put on one zero, their energies agreed within 0.13 meV per atom in nine of ten, but about one magnetic run in fifty ended in another state."}, "notes": ["The hull is built from a list of measured and predicted phases of these elements, in the same method. Most of those were relaxed by a learned potential and then loosely by DFT, which in a few left the potential's cell as it was.", "In our tests the cohesive energies of 22 transition metals missed by 0.4 eV per atom on average, and a compound carries its elements' errors in proportion.", "The formation energy leaves out zero-point energy, which matters with so much hydrogen.", "An organic compound can lie far above the hull and still keep, since its bonds change only over high barriers.", "The groups are judged by their atoms' distances, and leave out bonds to metals.", "A label such as C1 counts that element's sites, in the structure's order.", "Our list of phases has no other structure of this formula, so none was compared.", "r²SCAN binds monovalent Cu in oxides too weakly against divalent Cu and the metal, by about 0.1 eV for each Cu atom in our test against measurement. So it makes Cu₂O unstable against CuO and Cu, though the real one is stable.", "Without a U, the gap in r²SCAN+rVV10 of a compound with moments on an open d shell can be several times too narrow.", "r²SCAN+rVV10 can choose the wrong magnetic order, or give one to a crystal that really has none."], "caution": "Some of these results are doubtful; see the notes after them.", "values": {"formation_energy_eV_per_atom": -0.553, "energy_above_hull_meV_per_atom": 187, "cohesive_energy_eV_per_atom": 4.67, "band_gap_eV": 1.88, "gap_is_direct": false, "least_direct_gap_eV": 2.05, "density_g_per_cm3": 2.27, "volume_Å3_per_atom": 10.84, "magnetic_order": "ferromagnetic", "kind_of_order_is_decided_in_this_method": false, "net_moment_μB_per_formula_unit": 1.0, "covalent_groups_of_non_metals_per_formula_unit": {"C5H3N2O2": 2, "H2O": 3}, "dimensions_of_bonding": 1, "is_polar": false, "nearest_neighbours_Å": {"O–H": 0.97, "C–H": 1.08, "C–O": 1.24, "C–N": 1.32, "Cu–O": 1.95, "H–Cl": 2.17, "Cd–O": 2.26, "Cd–Cl": 2.55}, "neighbours": {"Cu": "3 O (1 at 1.95, 1 at 1.96 and 1 at 2.19 Å) and 2 N at 1.95 and 1.96 Å [CuO₃N₂ square pyramid]", "Cd": "1 O at 2.26 Å, 2 N at 2.40 and 2.41 Å and 3 Cl (1 at 2.55, 1 at 2.60 and 1 at 2.68 Å) [CdON₂Cl₃ octahedron, angles 80 to 103°]", "C1, C2, C5, C6, C7 and C10": "1 H at 1.08 to 1.09 Å, 1 N at 1.32 to 1.34 Å and 1 C at 1.38 to 1.40 Å (N–C–C 120 to 122°)", "C3 and C9": "1 N at 1.34 Å and 2 C at 1.38 to 1.50 Å", "C4 and C8": "2 O at 1.24 to 1.27 Å (124 to 125° apart) and 1 C at 1.50 Å", "O1 and O2": "1 C at 1.27 Å and 1 Cu at 1.95 to 1.96 Å (C–O–Cu 114 to 115°)", "O3 and O5": "1 C at 1.24 Å", "O4": "2 H at 0.97 and 0.98 Å (109° apart) and 1 Cu at 2.19 Å", "O6": "2 H at 0.98 Å (107° apart)", "O7": "2 H at 0.98 and 0.99 Å (107° apart) and 1 Cd at 2.26 Å", "N1 and N2": "2 C at 1.32 to 1.34 Å (119 to 120° apart) and 1 Cu at 1.95 to 1.96 Å", "N3 and N4": "2 C at 1.33 to 1.34 Å (118 to 119° apart) and 1 Cd at 2.40 to 2.41 Å", "H1, H2, H3, H4, H6 and H12": "1 C at 1.08 to 1.09 Å", "H5": "1 O at 0.98 Å, facing 1 Cl at 2.17 Å (O–H···Cl 170°)", "H7 and H10": "1 O at 0.98 to 0.99 Å, facing 1 O at 1.63 to 1.74 Å (O–H···O 165 to 178°)", "H8, H9 and H11": "1 O at 0.97 to 0.98 Å, facing 1 O at 1.79 to 1.85 Å (O–H···O 156 to 166°)", "Cl1": "1 H at 2.17 Å (bonded to another atom) and 1 Cd at 2.55 Å", "Cl2": "2 Cd at 2.60 and 2.68 Å (97° apart)"}, "shortest_distances_of_other_pairs_Å": {"Cd–Cd": 3.96}, "lowest_mixture_of_other_formulas": [{"formula": "NH4Cl", "space_group": "P-43m", "share_of_atoms": 0.324, "formation_energy_eV_per_atom": -0.706, "structure_is_from": "the Materials Project"}, {"formula": "C", "share_of_atoms": 0.176}, {"formula": "C3H3O3N3", "space_group": "C2/c", "share_of_atoms": 0.162, "formation_energy_eV_per_atom": -0.711, "structure_is_from": "the Materials Project"}, {"formula": "CdCO3", "space_group": "R-3c", "share_of_atoms": 0.135, "formation_energy_eV_per_atom": -1.547, "structure_is_from": "the Materials Project"}, {"formula": "NH4HCO3", "space_group": "Pccn", "share_of_atoms": 0.135, "formation_energy_eV_per_atom": -0.965, "structure_is_from": "the Materials Project"}, {"formula": "CO2", "space_group": "Pa-3", "share_of_atoms": 0.041, "formation_energy_eV_per_atom": -1.384, "structure_is_from": "the Materials Project"}, {"formula": "Cu", "share_of_atoms": 0.027}], "energy_above_that_mixture_meV_per_atom": 187}, "structure": {"cell": {"a": 7.021, "b": 10.935, "c": 11.217, "alpha": 68.97, "beta": 89.21, "gamma": 86.3}, "sites": [["Cu", "2i", 0.0997, 0.1855, 0.0438], ["Cd", "2i", 0.4258, 0.343, 0.4675], ["C", "2i", 0.0089, 0.6812, 0.2276], ["C", "2i", 0.1107, 0.5819, 0.3243], ["C", "2i", 0.143, 0.5985, 0.0811], ["C", "2i", 0.1546, 0.6201, 0.9411], ["C", "2i", 0.1787, 0.0252, 0.3176], ["C", "2i", 0.2409, 0.4991, 0.178], ["C", "2i", 0.2677, 0.9152, 0.4109], ["C", "2i", 0.2774, 0.9624, 0.0258], ["C", "2i", 0.2809, 0.942, 0.165], ["C", "2i", 0.3733, 0.8356, 0.2576], ["O", "2i", 0.0493, 0.7167, 0.8685], ["O", "2i", 0.1984, 0.0713, 0.9532], ["O", "2i", 0.2618, 0.5474, 0.9027], ["O", "2i", 0.3591, 0.2907, 0.0299], ["O", "2i", 0.3468, 0.875, 0.9886], ["O", "2i", 0.3801, 0.9381, 0.7294], ["O", "2i", 0.4271, 0.7184, 0.6845], ["N", "2i", 0.0281, 0.6883, 0.1078], ["N", "2i", 0.1856, 0.0366, 0.1961], ["N", "2i", 0.2249, 0.4926, 0.2994], ["N", "2i", 0.3651, 0.822, 0.3809], ["H", "2i", 0.0842, 0.2457, 0.7526], ["H", "2i", 0.1016, 0.5771, 0.4224], ["H", "2i", 0.1039, 0.103, 0.3416], ["H", "2i", 0.26, 0.9031, 0.5109], ["H", "2i", 0.2985, 1.0134, 0.6771], ["H", "2i", 0.3336, 0.4247, 0.1597], ["H", "2i", 0.3438, 0.3835, 0.9753], ["H", "2i", 0.3475, 0.9217, 0.8186], ["H", "2i", 0.3488, 0.6552, 0.7459], ["H", "2i", 0.4117, 0.8012, 0.7021], ["H", "2i", 0.4677, 0.2495, 0.001], ["H", "2i", 0.4557, 0.7605, 0.2334], ["Cl", "2i", 0.157, 0.1865, 0.5376], ["Cl", "2i", 0.3405, 0.4606, 0.627]], "relaxed_in": "r²SCAN+rVV10", "before_relaxation": {"source": "a measured one from the Crystallography Open Database", "space_group": "P-1", "cell": {"a": 7.29, "b": 11.015, "c": 11.315, "alpha": 68.46, "beta": 88.05, "gamma": 84.85}, "sites": [["Cu", "2i", 0.1002, 0.1821, 0.0417], ["Cd", "2i", 0.4258, 0.3475, 0.4666], ["C", "2i", 0.007, 0.6817, 0.2316], ["C", "2i", 0.1103, 0.5859, 0.3255], ["C", "2i", 0.1414, 0.6039, 0.0846], ["C", "2i", 0.1534, 0.6249, 0.9448], ["C", "2i", 0.1803, 0.0206, 0.3171], ["C", "2i", 0.2418, 0.5079, 0.1785], ["C", "2i", 0.2678, 0.9121, 0.4092], ["C", "2i", 0.2786, 0.9593, 0.0268], ["C", "2i", 0.2829, 0.9391, 0.1666], ["C", "2i", 0.3741, 0.8341, 0.2579], ["O", "2i", 0.0484, 0.7196, 0.8736], ["O", "2i", 0.1998, 0.066, 0.9554], ["O", "2i", 0.2599, 0.5534, 0.9093], ["O", "2i", 0.3467, 0.2894, 0.0211], ["O", "2i", 0.3484, 0.8717, 0.9929], ["O", "2i", 0.3813, 0.937, 0.7275], ["O", "2i", 0.4297, 0.7147, 0.6845], ["N", "2i", 0.0254, 0.6905, 0.1117], ["N", "2i", 0.1883, 0.0336, 0.1964], ["N", "2i", 0.2273, 0.4997, 0.3006], ["N", "2i", 0.3661, 0.8193, 0.3809], ["H", "2i", 0.0757, 0.2598, 0.7478], ["H", "2i", 0.0973, 0.5819, 0.4089], ["H", "2i", 0.1154, 0.085, 0.3405], ["H", "2i", 0.2571, 0.904, 0.4938], ["H", "2i", 0.296, 0.992, 0.687], ["H", "2i", 0.3211, 0.4475, 0.1581], ["H", "2i", 0.351, 0.365, 0.971], ["H", "2i", 0.352, 0.927, 0.802], ["H", "2i", 0.361, 0.66, 0.727], ["H", "2i", 0.435, 0.783, 0.698], ["H", "2i", 0.442, 0.251, 0.004], ["H", "2i", 0.4431, 0.7717, 0.234], ["Cl", "2i", 0.1755, 0.193, 0.5305], ["Cl", "2i", 0.3426, 0.4644, 0.6233]]}}, "measured": ["Measured at an unlisted temperature: a = 7.290 Å, b = 11.015 Å, c = 11.315 Å, α = 68.46°, β = 88.05° and γ = 84.85° (Ciurtin et al., Dalton Transactions, 2003; COD 7012570). The relaxed volume is 4.7% smaller. In the measured cell, the relaxed fractional coordinates put every atom but H within 0.17 Å of its measured place, and every H within 0.27 Å. A measured place of H is often rough, above all where it was found with X-rays, which hardly see H and put it too near the atom that it is bonded to."], "notes_on_the_results": {"notes": ["DFT reaches this structure both by itself and after a learned potential has taken the relaxation's first steps. No distortion of lower symmetry was looked for, except any that an order of spins or orbitals brings, so the crystal may be unstable against one.", "The lowest orders that were compared lie within 1 meV per magnetic atom of each other, so in this method the crystal would order only below about 10 K, if at all, unless other pairs of spins couple more strongly.", "Through its 3 O and 2 N, Cu shares no corner. Through its 1 O, 2 N and 3 Cl, Cd shares an edge with 1 Cd. That count leaves out C.", "The strongest bonds, judged by their lengths, form chains and separate H₂O groups, and the shortest contact between those is O–H at 1.63 Å. Between atoms other than H it is O–O at 2.63 Å.", "The formation energy is relative to fcc Cu, hcp Cd, graphite, O₂ molecules, N₂ molecules, H₂ molecules and Cl₂ molecules.", "The magnetic order is undecided, since the lowest states are too close to rank with confidence.", "The band gap runs from the top of the valence bands at the zone-boundary point k = (0.5, 0, 0) in the majority spin to the bottom of the conduction bands at Γ in the other. The least direct gap within one spin lies at Γ. Here k is in the reciprocal axes of the conventional cell."]}, "run_times": {"relaxation_and_ground_state": ["The learned potential PET-MAD, first guess at the structure, which DFT may not use (74 atoms): 36 s on 4 vCPUs (Intel Xeon).", "r²SCAN+rVV10 single point, 24 runs: from 10 s (74 atoms, 12 k-points, light settings) to 32 s (148 atoms, 6 k-points, spin-polarised, light settings) on 16 vCPUs (AMD EPYC), summing to 8.7 min.", "r²SCAN+rVV10 relaxation, 5 runs (74 atoms, spin-polarised): from 22 s (12 k-points, 2 steps) to 65 s (54 k-points, 2 steps) on 16 vCPUs (AMD EPYC), summing to 4.6 min.", "r²SCAN+rVV10 single point with band energies, 2 runs (74 atoms, 54 k-points, spin-polarised): 74 s (bands at 29 k-points) and 97 s (bands at 70 k-points) on 16 vCPUs (AMD EPYC).", "Together these used 4.3 vCPU-hours."]}}